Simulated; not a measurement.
{"title": "The residual resistivity of Al (fcc) with Ag on sites of Al, 5.8 for each 100 of all its sites", "composition, at.%": {"Al": 94.2, "Ag": 5.8}, "the perfect crystal": "Al (fcc), Fm-3m (225)", "series": ["The residual resistivity of Al (fcc) with Ag on sites of Al", "The residual resistivity of Al (fcc) with defects, about 6 for each 100 of all the crystal's sites", "The residual resistivity of metals with Ag on sites of the host, about 6 for each 100 of all the crystal's sites"], "method": "The Kubo–Greenwood formula, summed by our own script on the levels and velocities of plane-wave PAW DFT in VASP 6.6.1, in r²SCAN, PBEsol and LDA, all on structures that PBEsol relaxed at 400 eV on 2×2×2 k-points. Each method has one self-consistent run on each cell, on 8 other inequivalent k-points, at 400 eV, with a Gaussian smearing of 0.1 eV and the PBE PAW datasets Al and Ag. The runs have no spin, and no moments were tried. A periodic cell conducts perfectly by itself, so each one's conductivity, as a mean over directions, was summed with an added scattering rate η of 0.1 to 0.5 eV (a Lorentzian's half width), and fitted to 1/(ρ + aη) + cη. The result is the cells' mean ρ, and the extrapolation is our own. The atoms are at rest, so it leaves out phonons, as well as grain boundaries, surfaces, spin–orbit coupling and localisation beyond the cell.", "structures found by": "Three supercells of different shapes each had 208 Al sites. In each, 12 random Al atoms were replaced by Ag. Each cell was shaken and relaxed on the learned potential PET-MAD, and PBEsol then relaxed its atoms and its cell. The disorder is frozen in, and wasn't annealed. We didn't calculate whether the crystal would hold so much, or would hold it in this form, so a real film may instead have other defects, clusters or a second phase.", "our tests": "We compared about 680 of our results with about 3 defects for each 100 sites, in PBEsol, with the dilute limit by another method and program, which they needn't match exactly. In hosts with ample carriers, about 530 defects with no spin gave a median of 0.99 times that limit, with four fifths between 0.78 and 1.22 times, and all between 0.3 and 2.5. Another 70 weak scatterers, whose limit is under 5 µΩ·cm, gave 0.8 to 2.3 times, and 34 that were run with spin 0.2 to 1.9. In semimetals and other hosts with few carriers, 46 gave 0.1 to 3.3 times. That leaves out the cases that we call unresolved and ten whose guests lay in another place, and no larger amount was compared. The functionals share these errors, so their spread is no bound on them.", "lab check": "This method narrowly passed its lab check on crystals. r²SCAN (or PBEsol, for three with moments) was off by a factor of 1.32 on average, where our limit for passing is 1.35, against the measured residual resistivities of 21 crystals with 2 to 26% of vacancies or solutes. It gave 0.6 to 1.3 times the measured value, but 3.5 times for one nitride whose perfect crystal is unstable. It put in the right order all ten pairs that differ only in amount, and whose measured values differ by over 20%. None had interstitials or exchanged atoms, and none was of NiAl, TiN, Ru, Mo, Rh or Ir.", "results": {"r²SCAN": {"the residual resistivity, in µΩ·cm": 5.4, "the same from each cell alone, µΩ·cm": [5.8, 5.9, 4.5], "the same from η of 0.2 to 0.6 eV, µΩ·cm": 5.9, "the same for the perfect crystal, which should give zero, µΩ·cm": 0.0, "states at the Fermi level, per eV and atom": 0.34, "the perfect crystal's states there": 0.41}, "PBEsol": {"the residual resistivity, in µΩ·cm": 5.2, "the same from each cell alone, µΩ·cm": [5.8, 5.6, 4.2], "the same from η of 0.2 to 0.6 eV, µΩ·cm": 5.7, "the same for the perfect crystal, which should give zero, µΩ·cm": 0.1, "states at the Fermi level, per eV and atom": 0.38, "the perfect crystal's states there": 0.43}, "LDA": {"the residual resistivity, in µΩ·cm": 5.1, "the same from each cell alone, µΩ·cm": [5.7, 5.4, 4.1], "the same from η of 0.2 to 0.6 eV, µΩ·cm": 5.6, "the same for the perfect crystal, which should give zero, µΩ·cm": 0.1, "states at the Fermi level, per eV and atom": 0.38, "the perfect crystal's states there": 0.42}}, "the methods' range, as % of their mean": 6, "the resistivity over the number of defects for each 100 of all the sites, µΩ·cm": {"r²SCAN": 0.94, "PBEsol": 0.9, "LDA": 0.88}, "each element's rough share of the states at the Fermi level within the atoms' spheres, in r²SCAN, %": {"Al": 86, "Ag": 14}, "the relaxed cells, in PBEsol": {"density, g/cm³": 3.24, "the perfect crystal's density, g/cm³": 2.76, "swelling over the perfect crystal with as many sites, % by volume (unsure by 0.5 points or more)": 0.1, "the largest principal strain of any cell against the perfect crystal, at equal volumes, % (unsure by up to 2 points)": 0.8, "rms move of the atoms from their sites, Å": 0.01, "shortest and typical distance from an atom of the first element to the nearest of the second, Å": {"Ag–Ag": [2.9, 3.64], "Ag–Al": [2.8, 2.83], "Al–Al": [2.81, 2.83]}}, "the first cell": {"vectors, Å": [[4.038, -10.044, 10.074], [4.005, -8.013, -12.054], [14.073, 6.017, 0.014]], "atoms, Å": [["Al", 18.08, -4.01, -10.02], ["Al", 18.09, -6.02, -8.01], ["Al", 18.1, -8.01, -6.0], ["Al", 16.09, -12.04, -3.98], ["Al", 18.09, -10.02, -3.99], ["Al", 20.11, -8.03, -3.99], ["Al", 16.07, -14.05, -1.96], ["Al", 20.1, -10.03, -1.97], ["Al", 12.04, -6.0, -10.02], ["Al", 14.05, -4.01, -10.03], ["Al", 16.07, -2.0, -10.02], ["Al", 10.05, -10.02, -8.03], ["Al", 12.06, -8.02, -8.02], ["Al", 14.06, -6.03, -8.01], ["Al", 16.07, -4.02, -8.02], ["Al", 10.04, -12.04, -6.01], ["Al", 12.06, -10.04, -6.01], ["Al", 14.07, -8.02, -6.0], ["Al", 16.08, -6.02, -6.0], ["Al", 18.08, -4.01, -6.0], ["Al", 10.06, -14.04, -4.0], ["Al", 12.06, -12.03, -4.0], ["Al", 14.07, -10.03, -3.98], ["Al", 16.07, -8.03, -3.99], ["Al", 18.09, -6.02, -3.98], ["Al", 10.05, -16.04, -1.97], ["Al", 12.06, -14.05, -1.99], ["Al", 14.07, -12.04, -1.98], ["Al", 16.08, -10.04, -1.97], ["Al", 18.1, -8.01, -1.98], ["Al", 16.09, -12.05, 0.04], ["Al", 18.1, -10.03, 0.05], ["Al", 20.11, -8.03, 0.04], ["Al", 6.0, -8.01, -10.04], ["Al", 8.02, -6.02, -10.04], ["Al", 10.02, -3.97, -10.02], ["Al", 6.02, -10.02, -8.03], ["Al", 8.02, -8.02, -8.02], ["Al", 10.04, -6.02, -8.03], ["Al", 12.06, -4.01, -8.03], ["Al", 14.07, -1.99, -8.01], ["Al", 16.07, 0.0, -8.03], ["Al", 6.03, -12.04, -6.02], ["Al", 8.04, -10.03, -6.02], ["Al", 12.05, -6.01, -6.02], ["Al", 14.07, -4.01, -6.01], ["Al", 16.08, -2.01, -6.01], ["Al", 8.04, -12.03, -4.01], ["Al", 10.06, -10.04, -4.0], ["Al", 12.06, -8.02, -4.01], ["Al", 14.07, -6.02, -3.99], ["Al", 16.08, -4.02, -4.0], ["Al", 8.04, -14.04, -1.99], ["Al", 10.04, -12.04, -1.99], ["Al", 12.07, -10.02, -2.0], ["Al", 14.07, -8.02, -1.98], ["Al", 16.09, -6.01, -1.98], ["Al", 18.09, -4.01, -1.98], ["Al", 8.03, -16.06, 0.03], ["Al", 10.06, -14.05, 0.03], ["Al", 14.08, -10.05, 0.03], ["Al", 18.11, -6.02, 0.03], ["Al", 16.1, -10.03, 2.04], ["Al", 18.12, -8.02, 2.06], ["Al", 4.0, -8.03, -8.01], ["Al", 6.01, -6.02, -8.03], ["Al", 6.01, -8.02, -6.01], ["Al", 8.03, -6.02, -6.01], ["Al", 10.04, -4.0, -6.02], ["Al", 12.07, -2.01, -6.0], ["Al", 14.07, 0.01, -6.02], ["Al", 8.03, -8.03, -3.99], ["Al", 10.04, -6.01, -4.0], ["Al", 12.05, -4.02, -4.0], ["Al", 14.08, -2.0, -3.99], ["Al", 6.03, -12.04, -1.99], ["Al", 8.05, -10.03, -1.99], ["Al", 10.05, -8.03, -1.98], ["Al", 12.07, -6.03, -1.99], ["Al", 14.08, -4.01, -1.98], ["Al", 16.08, -2.02, -1.98], ["Al", 8.04, -12.04, 0.02], ["Al", 10.06, -10.03, 0.03], ["Al", 12.06, -8.02, 0.03], ["Al", 14.07, -6.02, 0.03], ["Al", 16.08, -4.02, 0.04], ["Al", 8.04, -14.05, 2.04], ["Al", 10.06, -12.05, 2.04], ["Al", 12.08, -10.04, 2.03], ["Al", 14.08, -8.02, 2.04], ["Al", 16.09, -6.02, 2.05], ["Al", 18.1, -4.02, 2.04], ["Al", 14.08, -10.04, 4.05], ["Al", 16.1, -8.03, 4.06], ["Al", 18.11, -6.03, 4.05], ["Al", 4.02, -6.02, -6.02], ["Al", 6.02, -4.0, -6.01], ["Al", 8.04, -2.0, -6.02], ["Al", 4.01, -8.02, -4.0], ["Al", 6.04, -6.01, -4.01], ["Al", 8.04, -4.01, -4.0], ["Al", 10.05, -2.01, -4.0], ["Al", 12.05, 0.0, -4.02], ["Al", 14.07, 2.01, -4.0], ["Al", 6.01, -8.02, -1.99], ["Al", 8.03, -6.02, -2.0], ["Al", 10.05, -4.01, -1.99], ["Al", 12.08, -2.0, -1.99], ["Al", 14.06, 0.0, -1.99], ["Al", 6.04, -10.03, 0.02], ["Al", 8.04, -8.03, 0.0], ["Al", 10.05, -6.02, 0.02], ["Al", 12.06, -4.02, 0.02], ["Al", 14.07, -2.01, 0.02], ["Al", 6.04, -12.03, 2.04], ["Al", 8.06, -10.03, 2.03], ["Al", 10.06, -8.03, 2.03], ["Al", 12.06, -6.03, 2.04], ["Al", 14.08, -4.02, 2.03], ["Al", 16.08, -2.02, 2.04], ["Al", 8.06, -12.04, 4.05], ["Al", 10.08, -10.04, 4.04], ["Al", 12.07, -8.03, 4.05], ["Al", 14.08, -6.03, 4.05], ["Al", 16.09, -4.02, 4.05], ["Al", 14.09, -8.04, 6.07], ["Al", 16.09, -6.02, 6.07], ["Al", 18.11, -4.02, 6.06], ["Al", 2.01, -4.0, -6.02], ["Al", 4.01, -4.01, -4.0], ["Al", 6.03, -2.0, -4.01], ["Al", 8.04, 0.0, -4.02], ["Al", 4.02, -6.03, -1.99], ["Al", 6.02, -4.01, -1.99], ["Al", 10.06, 0.0, -2.0], ["Al", 12.08, 2.01, -1.99], ["Al", 14.07, 4.01, -2.0], ["Al", 4.02, -8.03, 0.01], ["Al", 6.04, -6.01, 0.02], ["Al", 8.04, -4.01, 0.01], ["Al", 10.06, -2.01, 0.02], ["Al", 12.05, 0.0, 0.02], ["Al", 14.08, 2.0, 0.02], ["Al", 6.03, -8.02, 2.03], ["Al", 8.05, -6.03, 2.03], ["Al", 10.05, -4.02, 2.02], ["Al", 12.07, -2.02, 2.04], ["Al", 14.07, 0.0, 2.03], ["Al", 6.04, -10.03, 4.04], ["Al", 8.05, -8.04, 4.05], ["Al", 10.06, -6.02, 4.05], ["Al", 12.08, -4.03, 4.05], ["Al", 14.07, -2.01, 4.05], ["Al", 16.09, -0.01, 4.04], ["Al", 6.05, -12.03, 6.05], ["Al", 8.06, -10.03, 6.06], ["Al", 10.06, -8.04, 6.06], ["Al", 12.08, -6.04, 6.07], ["Al", 14.09, -4.02, 6.06], ["Al", 16.09, -2.02, 6.06], ["Al", 12.08, -8.03, 8.08], ["Al", 14.09, -6.04, 8.07], ["Al", 16.1, -4.02, 8.07], ["Al", 2.01, -4.0, -2.01], ["Al", 4.01, -2.0, -2.0], ["Al", 6.03, 0.01, -2.0], ["Al", 4.01, -4.01, 0.0], ["Al", 6.03, -2.0, 0.02], ["Al", 8.05, 0.01, 0.01], ["Al", 10.06, 2.0, 0.01], ["Al", 12.07, 4.01, 0.01], ["Al", 4.03, -6.03, 2.02], ["Al", 6.02, -4.02, 2.0], ["Al", 8.05, -2.0, 2.03], ["Al", 10.06, -0.01, 2.02], ["Al", 12.07, 2.0, 2.02], ["Al", 4.02, -8.04, 4.03], ["Al", 6.04, -6.03, 4.04], ["Al", 10.05, -2.02, 4.04], ["Al", 12.07, -0.01, 4.05], ["Al", 6.04, -8.03, 6.05], ["Al", 8.06, -6.02, 6.05], ["Al", 12.07, -2.02, 6.06], ["Al", 6.04, -10.04, 8.07], ["Al", 8.05, -8.04, 8.06], ["Al", 10.07, -6.04, 8.08], ["Al", 2.0, -1.99, 0.01], ["Al", 4.02, 0.0, 0.0], ["Al", 6.02, 2.01, 0.02], ["Al", 2.02, -4.01, 2.02], ["Al", 4.02, -2.0, 2.03], ["Al", 6.04, 0.0, 2.02], ["Al", 4.02, -4.02, 4.03], ["Al", 4.04, -6.02, 6.04], ["Al", 4.03, -8.04, 8.06], ["Al", 18.11, -4.03, 10.09], ["Ag", 18.1, -12.03, -1.97], ["Ag", 10.03, -8.03, -6.01], ["Ag", 12.04, -12.02, -0.01], ["Ag", 16.09, -8.03, 0.03], ["Ag", 14.12, -12.02, 2.08], ["Ag", 8.0, -4.05, -8.01], ["Ag", 6.03, -10.03, -4.01], ["Ag", 16.07, 0.0, -4.0], ["Ag", 16.07, 0.0, 0.02], ["Ag", 8.04, -2.0, -1.99], ["Ag", 8.02, -4.02, 4.01], ["Ag", 10.08, -4.03, 6.07]]}, "run_times": ["relaxations with the learned potential PET-MAD, and not DFT, 4 runs (208 atoms): 31 to 49 s each on 4 vCPUs (AMD EPYC).", "PBEsol relaxation, in VASP, 4 runs (208 atoms): 243 to 575 s each on 32 vCPUs (AMD EPYC, Intel Xeon).", "r²SCAN single point with optical matrix elements, in VASP, 6 runs (208 atoms): 614 to 2,277 s each on 32 vCPUs (AMD EPYC, Intel Xeon).", "PBEsol single point with optical matrix elements, in VASP, 6 runs (208 atoms): 307 to 927 s each on 32 vCPUs (AMD EPYC, Intel Xeon).", "LDA single point with optical matrix elements, in VASP, 6 runs (208 atoms): 200 to 897 s each on 32 vCPUs (AMD EPYC, Intel Xeon)."]}